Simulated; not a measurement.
{"formula": "ScHf4In", "space_group": "Cmmm", "property": "orbital make-up of the electronic states", "method": {"name": "r²SCAN, with Löwdin's projections of the states", "program": "our DFT code", "known_error": "In our tests on 61 crystals, our DFT code and VASP agreed within 0.05 eV on a centre and 1 point on a share nine times in ten, but another choice of orbitals often changes a share by 10 to 60% of itself, and typically moves a centre by 0.1 eV, or by 0.3 for an early metal's d and 0.7 for a metal's p."}, "notes": ["Our DFT code projects the states on free atoms' orbitals, made orthogonal by Löwdin's method, and our own script averages over energy, so counts and shares are approximate.", "A shell's centre is the mean energy of the middle 80% of its filled states, over all its element's atoms, and its marks are the means around their 10% and 90% points. Its count includes its share of the bonds, so a formally empty shell has one too.", "Energies are from the Fermi level, and states are counted down to −17 eV. A shell may have gaps between its marks, so its centre is a mean and needn't be a level. Weight in a distant band can pull a mark far out, and the centre too.", "Densities of states are of both spins, and are converged to about 5%, except beside narrow peaks and in dips. Those at the Fermi level are averaged over about 0.1 eV, so beside a steep edge they take in its tail.", "The rest of the states lies in shells that aren't named, such as most elements' outer s, or in no orbital, as between the atoms. Most metals' empty p shells aren't projected on, so their neighbours' counts and shares take in part of that weight.", "The d shell of Sc is wide enough to take in part of the neighbours' states, so its weight in the filled states and at the Fermi level can be too high.", "These states are calculated without spin–orbit coupling, which would split Hf 5d and In 5p."], "caution": "The crystal's structure or ground state is in some doubt; see the notes after the results.", "values": {"filled_shells": {"Sc 3d": {"electrons_per_atom": 1.7, "centre_eV": -1.34, "lower_mark_eV": -4.1, "upper_mark_eV": -0.2}, "Hf 5d": {"electrons_per_atom": 3.0, "centre_eV": -1.61, "lower_mark_eV": -3.4, "upper_mark_eV": -0.4}, "In 5s": {"electrons_per_atom": 1.2, "centre_eV": -5.96, "lower_mark_eV": -7.2, "upper_mark_eV": -3.3}, "In 5p": {"electrons_per_atom": 2.8, "centre_eV": -2.05, "lower_mark_eV": -4.5, "upper_mark_eV": -0.5}}, "states_at_the_fermi_level_per_eV_per_atom": 0.83, "mean_states_per_eV_per_atom_in_ranges_from_the_fermi_level": {"−1.5 to 0 eV": 1.01, "−0.3 to 0 eV": 0.86, "0 to 0.3 eV": 0.95, "0 to 1.5 eV": 1.04}, "shares_at_the_fermi_level_percent": {"Hf 5d": 60, "Sc 3d": 24, "In 5p": 7, "the rest": 9}, "states_at_the_fermi_level_per_eV_per_atom_of_its_element": {"Sc 3d": 1.21, "Hf 5d": 0.75, "In 5s": 0.013, "In 5p": 0.36}}, "structure": {"cell": {"a": 4.409, "b": 14.132, "c": 4.326}, "sites": [["Sc", "2a", 0, 0, 0], ["Hf", "4i", 0, 0.3279, 0], ["Hf", "4j", 0, 0.1757, 0.5], ["In", "2c", 0.5, 0, 0.5]], "relaxed_in": "r²SCAN", "starting_structure": "a calculated one from the Alexandria database"}, "ground_state": {"method": "r²SCAN", "program": "our DFT code", "energy_above_hull_meV_per_atom": 35, "magnetic_order": "ferromagnetic", "kind_of_order_is_decided_in_this_method": false}, "notes_on_the_results": {"notes": ["Within 1.5 eV of the Fermi level the density of states, per eV and atom and averaged over about 0.1 eV, is highest (1.36) at +1.25 eV. Within 1.5 eV of the Fermi level it is lowest (0.69) at −0.75 eV.", "The remaining notes are on the crystal's structure and ground state.", "The magnetic order is undecided, since the lowest states are too close to rank with confidence. DFT often gives a metal weak moments that the real one lacks, so this one's may not be real."]}, "run_times": {"this_property": ["Our DFT code, r²SCAN single point with density of states (6 atoms, 648 k-points, 3,840-point k-mesh for the density of states, spin-polarised): 1.7 min on 16 vCPUs (AMD EPYC)."]}}